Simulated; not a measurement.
{"formula": "Ta6W5Cr", "space_group": "Immm", "property": "magnetic ground state among collinear orders", "method": {"name": "r²SCAN", "program": "dft", "known_error": "On metals of V to Ni other than oxides and halides in our tests, it told rightly whether a magnet has a net moment or is an antiferromagnet in 82 of 96, made strong magnets' net moments 14% too large on average, and gave moments to 13 of 22 that have no magnetic order. Its competing phases and elements may have used any of our builds. Put on one zero, their energies agreed within 0.13 meV per atom in nine of ten, but about one magnetic run in fifty ended in another state."}, "notes": ["The moments are spins alone, and a site's is that within a sphere whose radius is about 0.4 of its atom's shortest bond.", "A label such as Ta1 counts that element's sites, in the structure's order.", "The values with spin–orbit coupling rest on a further run, with no atom moved and the spins started along c. All the others leave it out.", "r²SCAN puts the magnetic metals Cr, Fe and Co too low in energy beside many of their compounds, so one that has been made can seem unstable, most of all where that element is among its competing phases.", "Plain r²SCAN's moments in the antiferromagnetic metals that we tested were about right where the measured ones are large, but 1 to 2 μB too high where those are about 2 μB or less. Plain r²SCAN also gives moments, small or large, to many metals that have no magnetic order."], "caution": "Some of these results are doubtful; see the notes after them.", "structure": {"cell": {"a": 4.546, "b": 6.427, "c": 13.668}, "sites": [["Ta", "4g", 0, 0.2487, 0], ["Ta", "8l", 0, 0.2506, 0.333], ["W", "2b", 0, 0.5, 0.5], ["W", "4i", 0, 0, 0.1669], ["W", "4j", 0.5, 0, 0.3362], ["Cr", "2c", 0.5, 0.5, 0]], "relaxed_in": "r²SCAN", "starting_structure": "a calculated one from the Alexandria database"}, "values": {"magnetic_order": "antiferromagnetic", "kind_of_order_is_decided_in_this_method": true, "net_moment_μB_per_formula_unit": 0.0, "site_moments_μB": {"Ta1": [0.12, -0.12], "Ta2": [0.05, -0.05], "W3": [0.06, -0.06], "Cr": [2.31, -2.31]}, "with_spin_orbit": {"sizes_of_spin_moments_μB": {"Cr": 2.3}}, "without_it_on_the_same_k_points": {"sizes_of_spin_moments_μB": {"Cr": 2.3}}, "list_of_orders": [{"order": "spins opposed in all of the Cr–Cr pairs at 4.54 Å, all at 6.45 Å and half at 7.88 Å", "energy_meV_per_magnetic_atom": -44}, {"order": "the ground state's order (spins opposed in none of the Cr–Cr pairs at 4.54 Å, all at 6.45 Å and half at 7.88 Å)", "energy_meV_per_magnetic_atom": -34}, {"order": "spins opposed in all of the Cr–Cr pairs at 4.54 Å, none at 6.45 Å and half at 7.88 Å", "energy_meV_per_magnetic_atom": -26}, {"order": "spins opposed in none of the Cr–Cr pairs at 4.54 Å, none at 6.45 Å and all at 7.88 Å", "energy_meV_per_magnetic_atom": -12.3}, {"order": "parallel spins", "energy_meV_per_magnetic_atom": 0}]}, "ground_state": {"method": "r²SCAN", "program": "dft", "energy_above_hull_meV_per_atom": 31}, "notes_on_the_results": {"notes": ["By their coarse meshes of k-points, the list's energies can be several meV off.", "Spins are parallel out to 4.55 Å, and opposed in all of the Cr–Cr pairs at 6.43 Å and in 2/3 at 7.88 Å. The spins form alternating (011) layers, 5.8 Å apart.", "This is the lowest state found from six collinear starts. The list's distances and energies, per Cr, are from rougher runs with fewer k-points, on the structure relaxed from parallel spins. With the two compared states relaxed and with the full k-points, this state lies 42 meV per Cr below parallel spins. The order that is lowest in the list ends 2.8 meV per Cr above this one. The list leaves out the state without moments, which lies at +209."]}}